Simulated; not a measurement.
{"guest": "Ag", "face": "CoAl(110)", "about": "Ag in place of Co, from the face inwards. That bears on whether it gathers at the face of a growing film of CoAl, or is buried in it. The face was cut from the crystal with a = 2.84 Å, with Al and Co outermost. It's the face that NiAl and RhAl have lowest in rev-vdW-DF2, and its surface energy is 5% above that of CoAl's own lowest, (210), at the middle of the film's range of chemical potentials. In r²SCAN+rVV10 a thinner clean slab has a lower magnetic state, which isn't used.", "method": "Plane-wave PAW DFT in VASP 6.6.1, with its usual datasets at 450 eV. rev-vdW-DF2 made the structures, from the proposals of the learned potential PET-MAD. RPBE, BEEF-vdW and r²SCAN+rVV10 are single points on those, with all lengths scaled to each one's own lattice. The face is an ideal one, in a small cell with no other defect, and energies are electronic unless they say otherwise. The slab is Al36Co36, 10.1 Å thick with its lowest 24 atoms held, in a cell of 0.68 nm² by 23.5 Å. Its k-mesh is 3×3 for structures and 4×4 shifted for energies, which are extrapolated from a Gaussian smearing of 0.2 eV, and have a dipole correction. The slab's runs have no spin, and each state was tested for a magnet from one start in rev-vdW-DF2. Against rev-vdW-DF2's, lengths are +1.3% in RPBE, +0.7% in BEEF-vdW, -0.7% in r²SCAN+rVV10. The guest is counted from solid Ag, and the atom that it replaces from ferromagnetic solid Co, which needn't be in equilibrium with this compound.", "search": "One Co atom was replaced in each of 3 of its planes. At each site, PET-MAD relaxed 32 starts up to 1.5 Å off the site, and DFT the lowest one or two that stayed within 2.4 Å of it and left the other atoms on theirs. Any structure in which whole planes of the film had slid was set aside, even if lower, since these values are for the unfaulted film. The guest may be lower between the atoms, on top of the face, or where a neighbour has filled the site, none of which is sought here, and nor is any barrier.", "known_errors": ["Our check against measurements, mostly quoted ones, had only lone atoms in pure metals, with no halogen and only two on a lattice site. It added the interstitials' zero-point energies. For the deepest H's energy against the enthalpy of solution in the bulk, in 14 cases (H), rev-vdW-DF2 was off by a mean 0.11 eV (24% of their mean size), and by 21% in the changes between them, which met our mark. The first figure is 42% in RPBE, 52% in BEEF-vdW and 23% in r²SCAN+rVV10. For the face's state against the deepest, beside the enthalpy of segregation, in 15 cases (C, S, Si and H), rev-vdW-DF2 was off by a mean 0.29 eV (23% of their mean size), and by 56% in the changes between them, which missed our mark. The first figure is 25% in RPBE, 25% in BEEF-vdW and 30% in r²SCAN+rVV10. Those on a lattice site were off by 0.70 eV (50%) and 0.75 eV (79%), against measurements that we had marked beforehand as weak.", "In random samples, the differences between a case's states and tops moved by a mean 0.01 eV (1% of their mean size) and at most 0.10 eV, in 174 cases, with two more k-points each way in rev-vdW-DF2. Lone atoms' formation energies then moved by a mean 0.01 eV (1% of their mean size) and at most 0.14 eV, in 171 cases. The Bader charges' grid wasn't tested.", "Our DFT code, a second code with its own datasets, differed on the energies between states and tops by a mean 0.02 eV (1% of their mean size) and at most 0.14 eV, in 122 cases, and in r²SCAN+rVV10 by a mean 0.02 eV (1% of their mean size) and at most 0.15 eV, in 122 cases. It didn't repeat the formation energies.", "On lattice sites, a larger slab moved those differences in rev-vdW-DF2 by a mean 0.11 eV (13% of their mean size) and at most 0.53 eV, in 18 cases, and the formation energies by a mean 0.09 eV (5% of their mean size) and at most 0.59 eV, in 20 cases.", "Between the atoms, a larger slab moved those differences in rev-vdW-DF2 by a mean 0.08 eV (4% of their mean size) and at most 0.37 eV, in 9 cases, and the formation energies by a mean 0.05 eV (4% of their mean size) and at most 0.20 eV, in 9 cases.", "With three times the starts, on the same potential, 1 of 119 states and 1 of 15 tops were new or over 0.05 eV lower."], "sites": [{"site_under_the_outermost_atoms_Å": 0.2, "the_guest_lies": "in the site", "formation_energy_eV": {"rev-vdW-DF2": 0.04, "RPBE": 0.06, "BEEF-vdW": 0.18, "r²SCAN+rVV10": 0.0, "range": "0.18 eV, of values near zero", "signs": "too near zero to tell"}, "energy_over_that_at_4.1_Å_eV": {"rev-vdW-DF2": -1.91, "RPBE": -1.91, "BEEF-vdW": -1.98, "r²SCAN+rVV10": -2.12, "range": "0.21 eV, 11% of their mean size", "signs": "agree"}, "in_rev-vdW-DF2": {"move_off_the_site_Å": 0.52, "height_over_the_clean_face's_outermost_atoms_Å": 0.32, "nearest_neighbours_Å": {"Al": [2.58, 2.58, 2.6, 2.6, 2.8, 2.8], "Co": [2.9, 2.9]}, "bader_charge_e": -1.06, "largest_move_of_a_film_atom_Å": 0.13, "it_and_its_neighbours_Å": "Ag 0.00 0.00 0.32; Al 1.45 2.11 0.01; Al -1.45 -2.11 0.01; Al 2.48 -0.71 0.01; Al -2.49 0.71 0.01; Al -0.48 1.34 -2.09; Al 0.48 -1.34 -2.09; Co -0.96 2.69 -0.18; Co 0.96 -2.69 -0.18"}}, {"site_under_the_outermost_atoms_Å": 2.1, "the_guest_lies": "in the site", "formation_energy_eV": {"rev-vdW-DF2": 1.37, "RPBE": 1.45, "BEEF-vdW": 1.61, "r²SCAN+rVV10": 1.5, "range": "0.24 eV, 16% of their mean size", "signs": "agree"}, "energy_over_that_at_4.1_Å_eV": {"rev-vdW-DF2": -0.58, "RPBE": -0.52, "BEEF-vdW": -0.55, "r²SCAN+rVV10": -0.62, "range": "0.10 eV, 18% of their mean size", "signs": "agree"}, "in_rev-vdW-DF2": {"move_off_the_site_Å": 0.11, "height_over_the_clean_face's_outermost_atoms_Å": -2.03, "nearest_neighbours_Å": {"Al": [2.55, 2.55, 2.56, 2.56, 2.6, 2.6, 2.73, 2.73], "Co": [2.74, 2.74, 2.82, 2.82, 2.89, 2.89]}, "bader_charge_e": -1.28, "largest_move_of_a_film_atom_Å": 0.27, "it_and_its_neighbours_Å": "Ag 0.00 0.00 -2.03; Al -1.47 -2.09 -2.08; Al 1.47 2.09 -2.08; Al 2.47 -0.69 -2.08; Al -2.47 0.69 -2.08; Al 0.49 -1.38 -4.18; Al -0.49 1.38 -4.18; Al -0.49 1.39 0.26; Al 0.49 -1.39 0.27; Co 1.88 0.66 -0.16; Co -1.88 -0.66 -0.16; Co -0.94 2.66 -2.12; Co 0.94 -2.66 -2.12; Co -1.88 -0.67 -4.12; Co 1.88 0.67 -4.12"}}, {"site_under_the_outermost_atoms_Å": 4.1, "the_guest_lies": "in the site", "formation_energy_eV": {"rev-vdW-DF2": 1.95, "RPBE": 1.96, "BEEF-vdW": 2.16, "r²SCAN+rVV10": 2.12, "range": "0.21 eV, 10% of their mean size", "signs": "agree"}, "in_rev-vdW-DF2": {"move_off_the_site_Å": 0.05, "height_over_the_clean_face's_outermost_atoms_Å": -4.09, "nearest_neighbours_Å": {"Al": [2.55, 2.55, 2.56, 2.56, 2.58, 2.58, 2.59, 2.59], "Co": [2.82, 2.82, 2.83, 2.83, 2.85, 2.85]}, "bader_charge_e": -1.52, "largest_move_of_a_film_atom_Å": 0.17, "it_and_its_neighbours_Å": "Ag 0.00 0.00 -4.09; Al -1.46 -2.09 -4.09; Al 1.46 2.09 -4.09; Al -2.47 0.70 -4.09; Al 2.47 -0.70 -4.09; Al 0.49 -1.39 -6.20; Al -0.49 1.39 -6.20; Al 0.50 -1.40 -1.96; Al -0.50 1.40 -1.96; Co -1.88 -0.67 -2.10; Co 1.88 0.67 -2.10; Co 0.95 -2.66 -4.10; Co -0.95 2.66 -4.10; Co 1.89 0.67 -6.11; Co -1.89 -0.67 -6.11"}}], "doubts": ["Some of these results are doubtful; see the notes after them."], "notes_on_the_results": {"doubts": ["The state at 2.1 Å may be a magnet, as its test with spin gave no usable energy."]}, "run_times": ["rev-vdW-DF2 single points on a crystal at several volumes in VASP, 3 runs (1 to 2 atoms): 338 to 432 s each on 16 vCPUs (AMD EPYC).", "RPBE single points on a crystal at several volumes in VASP, 3 runs (1 to 2 atoms): 24 to 76 s each on 16 vCPUs (AMD EPYC).", "BEEF-vdW single points on a crystal at several volumes in VASP, 3 runs (1 to 2 atoms): 388 to 414 s each on 16 vCPUs (AMD EPYC).", "r²SCAN+rVV10 single points on a crystal at several volumes in VASP, 3 runs (1 to 2 atoms): 83 to 214 s each on 16 vCPUs (AMD EPYC).", "a search with the learned potential PET-MAD, 4 runs (72 atoms): 52 to 66 s each on 16 vCPUs (AMD EPYC).", "rev-vdW-DF2 relaxation of a slab in VASP, with the learned potential PET-MAD choosing the steps, 5 runs (72 atoms): 524 to 709 s each on 16 vCPUs (AMD EPYC, Intel Xeon).", "rev-vdW-DF2 single point on a slab in VASP, with Bader's charges by critic2, 4 runs (72 atoms): 434 to 681 s each on 16 vCPUs (AMD EPYC).", "RPBE, BEEF-vdW and r²SCAN+rVV10 single points on a slab in VASP, 4 runs (72 atoms): 2,583 to 3,600 s each on 16 vCPUs (AMD EPYC, Intel Xeon).", "rev-vdW-DF2 test for spin in VASP, 4 runs (72 atoms): 1,952 to 6,134 s each on 16 vCPUs (AMD EPYC, Intel Xeon)."]}